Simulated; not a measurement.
{"formula": "Rb2Ba3Cu2Sb2S10", "space_group": "C2/m", "property": "effective masses", "method": {"name": "r²SCAN+rVV10 without spin–orbit coupling or phonons, as the bare bands' conductivity masses, averaged over each edge's carriers at 300 K", "program": "The DFT code and BoltzTraP2 26.3.1", "known_error": "We have no test on bands as narrow as its holes', whose masses depend strongly on the functional, and whose real carriers often hop as small polarons, while in our tests the electrons' masses of 12 semiconductors were 8% off HSE06's."}, "notes": ["A carrier's mass is the harmonic mean over directions.", "The distance to the next band is the least at one k-point, among the states within 0.1 eV of the edge.", "Coordinates of k are in the reciprocal axes of the conventional cell.", "The remaining notes are on the crystal's structure and ground state.", "r²SCAN+rVV10 puts Cu's and Ag's filled d levels too high, so such a compound's gap is typically 0.6 to 1.1 eV too narrow, and can close."], "caution": "Some of these results are doubtful; see the notes after them.", "structure": {"cell": {"a": 15.878, "b": 7.344, "c": 9.257, "beta": 116}, "sites": [["Rb", "4i", 0.2895, 0, 0.066], ["Ba", "2a", 0, 0, 0], ["Ba", "4i", 0.1664, 0, 0.5098], ["Cu", "4h", 0, 0.2927, 0.5], ["Sb", "4i", 0.4331, 0, 0.7814], ["S", "4i", 0.3825, 0, 0.4919], ["S", "8j", 0.0653, 0.1464, 0.738], ["S", "8j", 0.1698, 0.2551, 0.2198]], "relaxed_in": "r²SCAN+rVV10", "starting_structure": "a calculated one from the Open Quantum Materials Database"}, "values": {"electron_mass_mₑ": 1.1, "electron_masses_by_direction_mₑ": {"along b": 0.66, "at 13° from the normal to the ab plane": 1.2, "at 13° from a": 2.7}, "electron_density_of_states_mass_mₑ": 2.8, "effective_density_of_conduction_states_at_300_K_per_cm3": 1.2e+20, "conduction_bottom_at": "near k = (0.72, 0.33, 0.06)", "distance_to_the_next_conduction_band_eV": 0.07, "hole_mass_mₑ": 3.1, "hole_masses_by_direction_mₑ": {"along b": 1.5, "at 8° from [10−1]": 4.5, "at 24° from [101]": 10}, "hole_density_of_states_mass_mₑ": 5.2, "effective_density_of_valence_states_at_300_K_per_cm3": 3e+20, "valence_top_at": "near k = (1.03, 0.4, −0.47)", "distance_to_the_next_valence_band_eV": 0.15}, "ground_state": {"method": "r²SCAN+rVV10", "program": "dft", "energy_above_hull_meV_per_atom": 0, "magnetic_order": "none"}, "notes_on_the_results": {"notes": ["HSE06 puts the conduction bottom near k = (0, 0.62, 0), so the electrons' masses may differ from these."]}, "run_times": {"this_property": ["r²SCAN+rVV10 single point with band energies, 6 runs (19 atoms, 3×3×3 k-mesh): from 13 s (bands at 25 k-points) to 36 s (bands at 320 k-points) on 16 vCPUs (AMD EPYC), summing to 2.6 min.", "r²SCAN+rVV10 single point with band energies (19 atoms, 3×3×3 k-mesh, bands at 2 k-points): 13 s on 4 vCPUs (AMD EPYC).", "BoltzTraP2, band interpolation and Boltzmann transport (19 atoms, 7 bands, 550 irreducible k-points): 17 s on 4 vCPUs (AMD EPYC).", "Together these used 43 vCPU-minutes."]}}